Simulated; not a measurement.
{"formula": "LaAgTa2O7", "space_group": "I-4m2", "property": "Bader charges", "method": {"name": "r²SCAN, with Bader's analysis of the density", "program": "our DFT code", "known_error": "In our tests on over 100 crystals, our DFT code's and VASP's mean charges of an element differed by 0.01 e in the median, and by about 0.3 e at most, in perchlorates, where our DFT code's match a calculation with all the electrons."}, "notes": ["Sites are numbered by element in the order of the structure's list, and are given only where an element's atoms differ by 0.05 e or more.", "A Bader charge is not an oxidation state: in a salt it's usually smaller, and in an alloy it also counts how the atoms share the space.", "Our own script averages the atoms' charges, and gives any maximum of the density on a bond between two like atoms of a non-metal or metalloid to those atoms.", "The values leave out spin–orbit coupling.", "The remaining notes are on the crystal's structure and ground state.", "r²SCAN puts Cu's and Ag's filled d levels too high, so such a compound's gap is typically 0.8 to 1.5 eV too narrow, and can close.", "With spin–orbit coupling a gap in r²SCAN is usually too narrow, so it needn't be nearer the real one than the gap without."], "structure": {"cell": {"a": 3.886, "c": 21.496}, "sites": [["Ag", "2a", 0, 0, 0], ["La", "2c", 0, 0.5, 0.25], ["Ta", "4f", 0, 0.5, 0.6446], ["O", "2d", 0, 0.5, 0.75], ["O", "4e", 0, 0, 0.1637], ["O", "4e", 0, 0, 0.3352], ["O", "4f", 0, 0.5, 0.5613]], "relaxed_in": "r²SCAN", "starting_structure": "a calculated one from the Materials Project"}, "values": {"mean_charges_e": {"Ag": 0.73, "La": 2.2, "Ta": 2.98, "O": -1.27}, "charges_of_unlike_sites_e": {"O1": -1.4, "O2": -1.32, "O3": -1.32, "O4": -1.11}, "mean_basin_volumes_Å3": {"Ag": 24.4, "La": 17.2, "Ta": 9.4, "O": 14.4}}, "ground_state": {"method": "r²SCAN", "program": "our DFT code", "energy_above_hull_meV_per_atom": 57, "magnetic_order": "none"}, "run_times": {"this_property": ["Our DFT code, r²SCAN single point with Bader charges (11 atoms, 256 k-points): 20 s on 4 vCPUs (AMD EPYC)."]}}